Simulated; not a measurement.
{"formula": "SrIrTeO6", "space_group": "P-31c", "property": "orbital make-up of the electronic states", "method": {"name": "r²SCAN, with Löwdin's projections of the states", "program": "our DFT code", "known_error": "In our tests on 61 crystals, our DFT code and VASP agreed within 0.05 eV on a centre and 1 point on a share nine times in ten, but another choice of orbitals often changes a share by 10 to 60% of itself, and typically moves a centre by 0.1 eV, or by 0.3 for an early metal's d and 0.7 for a metal's p."}, "notes": ["Our DFT code projects the states on free atoms' orbitals, made orthogonal by Löwdin's method, and our own script averages over energy, so counts and shares are approximate.", "A shell's centre is the mean energy of the middle 80% of its filled states, over all its element's atoms, and its marks are the means around their 10% and 90% points. Its count includes its share of the bonds, so a formally empty shell has one too.", "What a shell has below the lowest energy that is counted, as in the 2s bands of N, O and F, is left out, so its count can be short.", "Energies are from the valence-band top, and states are counted down to −12 eV, or −17 for Te 5s. A shell may have gaps between its marks, so its centre is a mean and needn't be a level. Weight in a distant band can pull a mark far out, and the centre too.", "The shares of the highest filled and the lowest empty state are means over any states that are degenerate with them. Those within 0.3 eV can differ, since a flatter band nearby can outweigh that state.", "The rest of the states lies in shells that aren't named, such as most elements' outer s, or in no orbital, as between the atoms. Most metals' empty p shells aren't projected on, so their neighbours' counts and shares take in part of that weight.", "The empty d shell of Sr is projected on for the shares, and not for the counts.", "The d shell of Sr is wide enough to take in part of the neighbours' states, so its weight in the filled states can be too high.", "These states are calculated without spin–orbit coupling, which would split Ir 5d and Te 5p.", "The remaining notes are on the crystal's structure and ground state.", "The magnetic orders were compared without spin–orbit coupling, which is strong on Ir, and can change which is lowest.", "r²SCAN can choose the wrong magnetic order, or give one to a crystal that really has none."], "caution": "The crystal's structure or ground state is in some doubt; see the notes after the results.", "structure": {"cell": {"a": 5.256, "c": 10.735}, "sites": [["Sr", "2b", 0, 0, 0], ["Ir", "2c", "1/3", "2/3", 0.25], ["Te", "2d", "2/3", "1/3", 0.25], ["O", "12i", 0.007, 0.3754, 0.6496]], "relaxed_in": "r²SCAN", "starting_structure": "a calculated one from the Alexandria database"}, "values": {"filled_shells": {"Ir 5d": {"electrons_per_atom": 6.6, "centre_eV": -3.35, "lower_mark_eV": -7.2, "upper_mark_eV": -0.3}, "Te 5s": {"electrons_per_atom": 0.8, "centre_eV": -10.5, "lower_mark_eV": -11.0, "upper_mark_eV": -4.4}, "Te 5p": {"electrons_per_atom": 1.3, "centre_eV": -6.8, "lower_mark_eV": -7.6, "upper_mark_eV": -3.6}, "O 2p": {"electrons_per_atom": 5.0, "centre_eV": -4.13, "lower_mark_eV": -7.1, "upper_mark_eV": -1.9}}, "shares_within_0.3_eV_of_the_valence_band_top_percent": {"Ir 5d": 58, "O 2p": 38, "Te 5p": 1, "Sr 4d": 1, "Te 5s": 1, "the rest": 2}, "shares_within_0.3_eV_of_the_conduction_band_bottom_percent": {"Ir 5d": 61, "O 2p": 34, "Te 5p": 1, "Sr 4d": 1, "Te 5s": 1, "the rest": 2}, "shares_of_the_highest_filled_state_percent": {"Ir 5d": 57, "O 2p": 40, "Te 5p": 1, "Sr 4d": 1, "the rest": 2}, "shares_of_the_lowest_empty_state_percent": {"Ir 5d": 64, "O 2p": 30, "Te 5p": 3, "Sr 4d": 1, "the rest": 1}}, "ground_state": {"method": "r²SCAN", "program": "our DFT code", "energy_above_hull_meV_per_atom": 28, "magnetic_order": "antiferromagnetic", "kind_of_order_is_decided_in_this_method": false}, "notes_on_the_results": {"notes": ["The remaining notes are on the crystal's structure and ground state.", "The magnetic order is undecided, since the lowest states are too close to rank with confidence.", "The gap depends on the order: in r²SCAN and on the same k-points, another state, with a net moment of 1.0 μB per formula unit, has a gap that is 0.10 eV narrower.", "A distortion to a lower symmetry strains the crystal by up to 1.5% and shifts atoms by up to 0.05 Å, which is averaged out in the structure that is given.", "Without a U, the gap in r²SCAN of a compound with moments on an open d shell can be several times too narrow."]}, "run_times": {"this_property": ["Our DFT code, r²SCAN single point with density of states, 2 runs (18 atoms, 147 k-points, 864-point k-mesh for the density of states, spin-polarised): 2.8 min each on 16 vCPUs (AMD EPYC).", "Of these, the runs added for the analysis of the shells (methods run: r²SCAN) used 45 vCPU-minutes.", "Of these, the runs added for the analysis of the band edges (methods run: r²SCAN) used 45 vCPU-minutes.", "A calculation may also rest on runs that weren't added for it."]}}